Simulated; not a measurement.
{"formula": "Mg2Pd4GaSn", "space_group": "R-3m", "property": "relaxed structure and formation energy", "method": {"name": "r²SCAN", "program": "dft", "known_error": "On alloys and other crystals with few anions or none in our tests, it missed measured formation enthalpies by 0.05 eV per atom and volumes by 1.5% on average. Its competing phases and elements may have used any of our builds. Put on one zero, their energies agreed within 0.13 meV per atom in nine of ten, but about one magnetic run in fifty ended in another state."}, "notes": ["A learned potential took the relaxation's first steps, and DFT finished it. No distortion of lower symmetry was looked for, except any that an order of spins or orbitals brings, so the crystal may be unstable against one.", "The values with spin–orbit coupling rest on a further run, with no atom moved. All the others leave it out.", "The hull is built from a list of measured and predicted phases of these elements, in the same method. Most of those were relaxed by a learned potential and then loosely by DFT, which in a few left the potential's cell as it was.", "In our tests the cohesive energies of 22 transition metals missed by 0.4 eV per atom on average, and a compound carries its elements' errors in proportion.", "The states at the Fermi level are averaged over about 0.1 eV.", "A label such as Pd1 counts that element's sites, in the structure's order.", "Our list of phases has no other structure of this formula, so none was compared.", "r²SCAN puts grey tin, the reference for Sn, about 0.1 eV per atom too far below white tin, the metal (against the real difference in Mehl et al., arXiv:2010.07168). So a metal's formation energy can be about 0.1 eV too high for each Sn atom, as our fit to measured intermetallics also finds, with a wide scatter. That changes its energy above the hull only where elemental Sn is a competing phase."], "structure": {"cell": {"a": 4.465, "c": 21.976}, "sites": [["Mg", "6c", 0, 0, 0.2502], ["Pd", "6c", 0, 0, 0.1188], ["Pd", "6c", 0, 0, 0.3713], ["Ga", "3a", 0, 0, 0], ["Sn", "3b", 0, 0, 0.5]], "relaxed_in": "r²SCAN", "before_relaxation": {"source": "a calculated one from the Alexandria database", "space_group": "R-3m", "cell": {"a": 4.504, "c": 22.171}, "sites": [["Mg", "6c", 0, 0, 0.2506], ["Pd", "6c", 0, 0, 0.1194], ["Pd", "6c", 0, 0, 0.3717], ["Ga", "3a", 0, 0, 0], ["Sn", "3b", 0, 0, 0.5]]}}, "values": {"formation_energy_eV_per_atom": -0.684, "energy_above_hull_meV_per_atom": 4, "cohesive_energy_eV_per_atom": 3.92, "band_gap_eV": 0.0, "states_at_fermi_level_per_eV_per_atom": 0.29, "unenhanced_sommerfeld_coefficient_mJ_per_K2_per_mol_of_atoms": 0.68, "density_g_per_cm3": 8.7, "volume_Å3_per_atom": 15.81, "magnetic_order": "none", "formation_energy_with_spin_orbit_eV_per_atom": -0.679, "band_gap_with_spin_orbit_eV": 0.0, "states_at_fermi_level_with_spin_orbit_per_eV_per_atom": 0.29, "dimensions_of_bonding": 3, "is_polar": false, "nearest_neighbours_Å": {"Pd–Ga": 2.61, "Mg–Pd": 2.66, "Pd–Sn": 2.78}, "neighbours": {"Mg": "8 Pd at 2.66 to 2.89 Å, 3 Ga at 3.16 Å and 3 Sn at 3.16 Å", "Pd1": "1 Ga at 2.61 Å, 4 Mg (3 at 2.69 and 1 at 2.89 Å), 3 Sn at 2.78 Å and 3 Pd at 3.13 Å", "Pd2": "4 Mg (1 at 2.66 and 3 at 2.76 Å), 3 Ga at 2.71 Å, 1 Sn at 2.83 Å and 6 Pd (3 at 3.07 and 3 at 3.13 Å)", "Ga": "8 Pd (2 at 2.61 and 6 at 2.71 Å) and 6 Mg at 3.16 Å", "Sn": "8 Pd (6 at 2.78 and 2 at 2.83 Å) and 6 Mg at 3.16 Å"}, "lowest_mixture_of_other_formulas": [{"formula": "MgPd2Ga", "space_group": "Fm-3m", "share_of_atoms": 0.5, "formation_energy_eV_per_atom": -0.71, "structure_is_from": "the Materials Project"}, {"formula": "MgPd2Sn", "space_group": "Fm-3m", "share_of_atoms": 0.5, "formation_energy_eV_per_atom": -0.666, "structure_is_from": "the Materials Project"}], "energy_above_that_mixture_meV_per_atom": 4}, "notes_on_the_results": {"notes": ["The formation energy is relative to hcp Mg, fcc Pd (ferromagnetic in r²SCAN, unlike the real metal; the moments lower that metal by about 10 meV per Pd atom), α-Ga and grey Sn.", "No lower state came from starting with parallel spins."]}, "run_times": {"relaxation_and_ground_state": ["The learned potential PET-MAD, first guess at the structure, which DFT may not use (8 atoms): 10 s on 4 vCPUs (AMD EPYC).", "r²SCAN single point, 5 runs (8 atoms): from 7 s (256 k-points, light settings) to 17 s (864 k-points) on 4 vCPUs (AMD EPYC), summing to 56 s.", "r²SCAN relaxation (8 atoms, 338 k-points, 5 steps): 15 s on 4 vCPUs (AMD EPYC).", "r²SCAN relaxation (8 atoms, 864 k-points, 4 steps): 11 s on 16 vCPUs (AMD EPYC).", "r²SCAN single point with band energies (8 atoms, 392 k-points, bands at 180 k-points): 8 s on 16 vCPUs (AMD EPYC).", "r²SCAN single point with density of states (8 atoms, 196 k-points, 1,568-point k-mesh for the density of states): 13 s on 4 vCPUs (AMD EPYC).", "r²SCAN+SOC single point with density of states (8 atoms, 196 k-points, 1,568-point k-mesh for the density of states): 22 s on 16 vCPUs (AMD EPYC).", "Together these used 17 vCPU-minutes."]}}